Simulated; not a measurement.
{"formula": "In4SnSe7", "space_group": "Pmn2_1", "property": "electric field gradients and quadrupole couplings", "method": {"name": "r²SCAN+rVV10", "program": "dft", "known_error": "In our tests on 74 crystals, 83 quadrupole couplings of various elements lay typically 10% from the measured ones, and within 25% four times in five, though small ones can be far off."}, "notes": ["The gradients are for atoms at rest. Vzz is the tensor's principal value of largest size. A coupling is the size of eQVzz/h, for the isotope's tabulated quadrupole moment Q (Stone, IAEA, INDC(NDS)-0833, 2021). A site's number counts its element's sites in the structure's order.", "Spin–orbit coupling is left out, which can move the gradients at and beside In and Sn. In our tests it moved some heavy elements' by next to nothing, and Bi's in Bi₂Se₃ by over half.", "The remaining notes are on the crystal's structure and ground state.", "The gap in r²SCAN+rVV10 is typically 20 to 30% too narrow, by our tests."], "caution": "The crystal's structure or ground state is in some doubt; see the notes after the results.", "structure": {"cell": {"a": 16.067, "b": 6.985, "c": 6.542}, "sites": [["In", "4b", 0.1227, 0.1564, 0], ["In", "4b", 0.2462, 0.6766, 0.0014], ["Sn", "2a", 0, 0.4536, 0.5313], ["Se", "2a", 0, 0.3805, 0.106], ["Se", "4b", 0.1124, 0.1615, 0.5961], ["Se", "4b", 0.1123, 0.8178, 0.1345], ["Se", "4b", 0.2341, 0.6858, 0.5988]], "relaxed_in": "r²SCAN+rVV10", "starting_structure": "a calculated one from the Alexandria database"}, "values": {"sites": {"In1": {"Vzz_1e21_V_per_m2": -8.08, "asymmetry": 0.23, "Vzz_axis": "towards a neighbouring Se", "isotope": "115In", "quadrupole_coupling_size_MHz": 151, "highest_NQR_line_MHz": 25.0}, "In2": {"Vzz_1e21_V_per_m2": -9.05, "asymmetry": 0.3, "Vzz_axis": "towards a neighbouring Se", "isotope": "115In", "quadrupole_coupling_size_MHz": 169, "highest_NQR_line_MHz": 28.0}, "Sn": {"Vzz_1e21_V_per_m2": -13.8, "asymmetry": 0.48}, "Se1": {"Vzz_1e21_V_per_m2": -17.5, "asymmetry": 0.08}, "Se2": {"Vzz_1e21_V_per_m2": -11.7, "asymmetry": 0.28}, "Se3": {"Vzz_1e21_V_per_m2": -34.1, "asymmetry": 0.25}, "Se4": {"Vzz_1e21_V_per_m2": -11.4, "asymmetry": 0.13}}}, "ground_state": {"method": "r²SCAN+rVV10", "program": "dft", "energy_above_hull_meV_per_atom": 32, "magnetic_order": "none"}, "notes_on_the_results": {"notes": ["By Löwdin's projections, In1's p orbital along the axis of Vzz holds 0.55 electrons, and the two across it 0.51 each on average; In2's p orbital along the axis of Vzz holds 0.56 electrons, and the two across it 0.51 each on average. These counts move charge from anions to cations, so they compare only between sites with like neighbours, and to about 0.03 electron. In our tests an imbalance of under 0.2 electron followed the gradient poorly.", "The remaining notes are on the crystal's structure and ground state.", "Another structure of this formula, one built by analogy with a form of Ga₄SnSe₇, in space group Pc, lies 10 meV per atom below the crystal."]}, "run_times": {"this_property": ["r²SCAN+rVV10 single point with electric field gradients (24 atoms, 60 k-points): 24 s on 16 vCPUs (AMD EPYC).", "r²SCAN+rVV10 single point (24 atoms, 60 k-points): 46 s on 16 vCPUs (AMD EPYC).", "Together these used 19 vCPU-minutes."]}}